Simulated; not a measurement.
{"formula": "Y5NbRu6", "space_group": "Immm", "property": "relaxed structure and formation energy", "method": {"name": "r²SCAN", "program": "dft", "known_error": "On alloys and other crystals with few anions or none in our tests, it missed measured formation enthalpies by 0.05 eV per atom and volumes by 1.5% on average. Its competing phases and elements may have used any of our builds. Put on one zero, their energies agreed within 0.13 meV per atom in nine of ten, but about one magnetic run in fifty ended in another state."}, "notes": ["A learned potential took the relaxation's first steps, and DFT finished it. No distortion of lower symmetry was looked for, except any that an order of spins or orbitals brings, so the crystal may be unstable against one.", "The hull is built from a list of measured and predicted phases of these elements, in the same method. Most of those were relaxed by a learned potential and then loosely by DFT, which in a few left the potential's cell as it was.", "In our tests the cohesive energies of 22 transition metals missed by 0.4 eV per atom on average, and a compound carries its elements' errors in proportion.", "The states at the Fermi level are averaged over about 0.1 eV.", "A label such as Y1 counts that element's sites, in the structure's order.", "The formation energy is relative to hcp Y (ferromagnetic in r²SCAN, unlike the real metal; the moments lower that metal by about 40 meV per Y atom), bcc Nb and hcp Ru.", "Our list of phases has no other structure of this formula, so none was compared."], "structure": {"cell": {"a": 4.74, "b": 6.735, "c": 14.16}, "sites": [["Y", "2a", 0, 0, 0], ["Y", "4i", 0, 0, 0.3323], ["Y", "4j", 0.5, 0, 0.1653], ["Nb", "2d", 0.5, 0, 0.5], ["Ru", "4h", 0, 0.2283, 0.5], ["Ru", "8l", 0, 0.2629, 0.1566]], "relaxed_in": "r²SCAN", "before_relaxation": {"source": "a guess, made by putting other elements into another crystal's structure, and relaxing or resizing it with learned potentials", "space_group": "Immm", "cell": {"a": 4.757, "b": 6.746, "c": 14.164}, "sites": [["Y", "2a", 0, 0, 0], ["Y", "4i", 0, 0, 0.3305], ["Y", "4j", 0.5, 0, 0.1647], ["Nb", "2d", 0.5, 0, 0.5], ["Ru", "4h", 0, 0.2265, 0.5], ["Ru", "8l", 0, 0.2635, 0.1564]]}}, "values": {"formation_energy_eV_per_atom": -0.329, "energy_above_hull_meV_per_atom": 24, "cohesive_energy_eV_per_atom": 5.73, "band_gap_eV": 0.0, "states_at_fermi_level_per_eV_per_atom": 0.51, "unenhanced_sommerfeld_coefficient_mJ_per_K2_per_mol_of_atoms": 1.21, "density_g_per_cm3": 8.4, "volume_Å3_per_atom": 18.83, "magnetic_order": "none", "dimensions_of_bonding": 3, "is_polar": false, "nearest_neighbours_Å": {"Nb–Ru": 2.73, "Y–Ru": 2.83}, "neighbours": {"Y1": "8 Ru (4 at 2.84 and 4 at 2.99 Å), 4 Y at 3.33 Å and 2 Nb at 3.37 Å", "Y2": "8 Ru (2 at 2.83, 4 at 2.86 and 2 at 3.05 Å), 4 Y (2 at 3.35 and 2 at 3.37 Å) and 2 Nb at 3.35 Å", "Y3": "8 Ru (4 at 2.96, 2 at 2.97 and 2 at 2.98 Å) and 6 Y (2 at 3.33, 2 at 3.35 and 2 at 3.37 Å)", "Nb": "8 Ru (4 at 2.73 and 4 at 2.82 Å) and 6 Y (4 at 3.35 and 2 at 3.37 Å)", "Ru1": "2 Nb at 2.82 Å, 6 Y (2 at 2.83, 2 at 2.97 and 2 at 2.99 Å) and 5 Ru (1 at 3.07 and 4 at 3.25 Å)", "Ru2": "1 Nb at 2.73 Å, 7 Y at 2.84 to 3.05 Å and 3 Ru (1 at 3.19 and 2 at 3.25 Å)"}, "lowest_mixture_of_other_formulas": [{"formula": "Y2NbRu3", "space_group": "Pmmm", "share_of_atoms": 0.5, "formation_energy_eV_per_atom": -0.382, "structure_is_from": "our own calculations"}, {"formula": "Y3Ru2", "space_group": "I4/mmm", "share_of_atoms": 0.312, "formation_energy_eV_per_atom": -0.331, "structure_is_by_analogy": true}, {"formula": "YRu2", "space_group": "P6_3/mmc", "share_of_atoms": 0.188, "formation_energy_eV_per_atom": -0.314, "structure_is_from": "the Materials Project"}], "energy_above_that_mixture_meV_per_atom": 24}, "notes_on_the_results": {"notes": ["The relaxed crystal is itself among the listed phases, one built by analogy with a form of Er₅NbRu₆.", "No lower state came from starting with parallel spins."]}, "run_times": {"relaxation_and_ground_state": ["The learned potential PET-MAD, first guess at the structure, which DFT may not use (12 atoms): 10 s on 4 vCPUs (AMD EPYC).", "r²SCAN single point, 4 runs (12 atoms): from 10 s (144 k-points, light settings) to 19 s (48 k-points, spin-polarised) on 4 vCPUs (AMD EPYC), summing to 62 s.", "r²SCAN single point (12 atoms, 432 k-points): 11 s on 16 vCPUs (AMD EPYC).", "r²SCAN relaxation (12 atoms, 200 k-points, 4 steps): 12 s on 16 vCPUs (AMD EPYC).", "r²SCAN single point with band energies (12 atoms, 192 k-points, bands at 175 k-points): 13 s on 16 vCPUs (AMD EPYC).", "Together these used 14 vCPU-minutes."]}}